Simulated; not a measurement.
{"formula": "Rb", "space_group": "Im-3m", "property": "a first look at the mean thermal expansion and, from orthorhombic up, each axis's", "method": {"name": "quasi-harmonic phonons in a learned potential, starting from the crystal as relaxed in r²SCAN", "program": "the learned potential PET-OMAD", "settings": {"potential": "PET-OMAD"}, "in_general": "The potential, not DFT, relaxes the crystal, whose phonons are calculated with it pulled and pushed. Grüneisen's relation gives the expansion, at the volume of 0 K. A potential's phonons can change erratically with strain. Which axis expands most is often wrong. The potential gives the forces and stresses. Our own scripts relax the crystal and take its compliance and force constants by finite differences, phonopy interpolates those, and the scripts sum over the modes."}, "values": {"mean_linear_thermal_expansion_at_300_K_by_a_learned_potential_in_10⁻⁶/K": null, "mean_linear_thermal_expansion_from_300_to_1000_K_by_a_learned_potential_in_10⁻⁶/K": null, "mean_Grüneisen_parameter_at_300_K_by_a_learned_potential": null, "thermal_pressure_coefficient_at_300_K_by_a_learned_potential_in_MPa/K": null, "Reuss_bulk_modulus_at_300_K_by_a_learned_potential_in_GPa": null, "heat_capacity_at_constant_pressure_at_300_K_by_a_learned_potential_in_J/(K·mol_of_atoms)": null, "thermal_expansion_along_a_at_300_K_by_a_learned_potential_in_10⁻⁶/K": null, "thermal_expansion_along_b_at_300_K_by_a_learned_potential_in_10⁻⁶/K": null, "thermal_expansion_along_c_at_300_K_by_a_learned_potential_in_10⁻⁶/K": null}, "structure": {"cell": {"a": 5.747}, "sites": [["Rb", "2a", 0, 0, 0]], "relaxed_in": "r²SCAN", "starting_structure": "a measured one from the Crystallography Open Database"}, "notes_on_the_results": {"notes": ["Thermal expansion, quasi-harmonic to first order, in the learned potential PET-OMAD, which learned PBEsol: not settled, since on a structure that the potential relaxed and DFT didn't, the crystal's phonons, averaged over its pulls and pushes, have an imaginary mode of 22i cm⁻¹ at q = (0.50, 0.50, 0.03). It may be unstable, or turn so under a slight strain, but a potential can also invent such a mode. Here q is in the reciprocal axes of the conventional cell.", "Structure as PET-OMAD, and not DFT, relaxed it: {\"group\": \"Im-3m\", \"cell\": {\"a\": 5.526}, \"sites\": [[\"Rb\", \"2a\", 0, 0, 0]]} Neighbours: Rb has 8 Rb at 4.79 Å [cube]."]}, "run_times": {"this_calculation": ["The learned potential PET-OMAD, relaxation (1 atom): 10 s on 4 vCPUs (Intel Xeon).", "The learned potential PET-OMAD, relaxation, and quasi-harmonic phonons in supercells (1-atom unit cell): 16 s on 4 vCPUs (Intel Xeon).", "Together these used 1.7 vCPU-minutes."]}}